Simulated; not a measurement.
{"formula": "Mg3Au2Zn2", "space_group": "Cmmm", "property": "plasma frequency and Fermi velocity", "method": {"name": "r²SCAN", "program": "The DFT code and BoltzTraP2 26.3.1", "known_error": "In our tests on 28 metals, its plasma frequencies missed the measured ones by 13% in the median and were mostly too high, most of all in the magnets Fe and FeSn, at 1.7 and 2.6 times the measured."}, "notes": ["BoltzTraP2 interpolated the bands from 2016 irreducible k-points. The sums over the Fermi surface are at 300 K, without spin–orbit coupling. The plasma frequency is Drude's, unscreened. All electrons are taken to have one mean free path λ, which isn't calculated. Correlations that make electrons heavier are left out."], "values": {"plasma_frequency_eV": 7.22, "rms_fermi_velocity_1e5_m_per_s": 11.1, "resistivity_times_mean_free_path_1e-16_ohm_m2": 11.1, "lowest_plasma_frequency_eV": 5.98, "highest_plasma_frequency_eV": 8.09, "resistivity_times_mean_free_path_along_best_axis_1e-16_ohm_m2": 9.29, "resistivity_times_mean_free_path_along_worst_axis_1e-16_ohm_m2": 14.6}, "structure": {"cell": {"a": 4.062, "b": 19.103, "c": 3.089}, "sites": [["Mg", "2a", 0, 0, 0], ["Mg", "4i", 0, 0.1533, 0], ["Au", "4j", 0, 0.4233, 0.5], ["Zn", "4j", 0, 0.2852, 0.5]], "relaxed_in": "r²SCAN", "starting_structure": "a calculated one from the Alexandria database"}, "ground_state": {"method": "r²SCAN", "program": "dft", "energy_above_hull_meV_per_atom": 74, "magnetic_order": "none"}, "notes_on_the_results": {"notes": ["The plasma frequency is 8.09 eV along a, 7.43 along c and 5.98 along b, with a root mean square of 7.22. On their own k-mesh, these sums have 0.28 states per eV and atom at the Fermi level.", "The resistivity times λ is 9.29 × 10⁻¹⁶ Ω m² along a, 10.5 along c and 14.6 along b, with a harmonic mean of 11.1."]}, "run_times": {"this_property": ["r²SCAN single point with band energies (7 atoms, 440 k-points, bands at 119 k-points): 15 s on 4 vCPUs (AMD EPYC).", "r²SCAN single point with band energies, 7 runs (7 atoms, 440 k-points): from 8 s (bands at 301 k-points) to 17 s (bands at 1,008 k-points) on 16 vCPUs, summing to 81 s.", "BoltzTraP2, band interpolation and Boltzmann transport, 4 runs (7 atoms): from 10 s (6 bands, 748 irreducible k-points) to 27 s (6 bands, 2,016 irreducible k-points) on 4 vCPUs (AMD EPYC), summing to 60 s.", "Together these used 27 vCPU-minutes."]}}